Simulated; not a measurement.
{"formula": "Cs2(N3)I", "space_group": "P4/mbm", "property": "refractive index and optical absorption", "method": {"name": "r²SCAN with spin–orbit coupling, by independent particles, with the shift that would give HSE06's gap without the coupling, and without excitons, local fields or phonons", "program": "dft", "known_error": "In our tests it missed 15 measured gaps of compounds of Tl, Pb or Bi by 0.4 eV on average, mostly too low, and eight refractive indices were 4% too high."}, "notes": ["Each transition is smeared by 0.1 eV, which limits how well an onset is placed.", "Local fields, which are strong in a molecule or a molecular ion, would lower the index most along its bonds, and can halve the birefringence.", "The onsets rest on HSE06's gap, which is too narrow in such halides, and leave out excitons, which lower a real edge and so take back part of that error. In our tests on five, that gap lay from 1.5 eV under the measured edge of absorption to 0.3 above it.", "The remaining notes are on the crystal's structure and ground state.", "r²SCAN makes azides too stable beside N₂. So an azide can seem stable though the real one would release energy by giving off N₂.", "The gap in r²SCAN+rVV10 is typically 20 to 30% too narrow, by our tests.", "With spin–orbit coupling a gap in r²SCAN+rVV10 is usually too narrow, so it needn't be nearer the real one than the gap without."], "values": {"refractive_index_at_long_wavelengths": 1.78, "electronic_permittivity": 3.18, "refractive_index_at_589_nm": 1.82, "refractive_index_at_589_nm_by_polarisation": {"across c": 1.88, "along c": 1.7}, "birefringence_at_long_wavelengths": 0.162, "birefringence_at_589_nm": 0.18, "abbe_number": 30, "onset_of_direct_absorption_at_1_per_μm_eV": 5.39, "onset_above_band_gap_eV": 0.21, "onset_of_direct_absorption_at_10_per_μm_eV": 5.71, "direct_absorption_at_589_nm_per_μm": 0, "efficiency_of_an_ideal_solar_cell_0.5_μm_thick_by_direct_absorption_percent": 0.0}, "structure": {"cell": {"a": 6.471, "c": 8.374}, "sites": [["Cs", "4e", 0, 0, 0.2606], ["N", "2c", 0, 0.5, 0.5], ["N", "4h", 0.1287, 0.6287, 0.5], ["I", "2d", 0, 0.5, 0]], "relaxed_in": "r²SCAN+rVV10", "starting_structure": "a calculated one from the Alexandria database"}, "ground_state": {"method": "r²SCAN+rVV10", "program": "dft", "energy_above_hull_meV_per_atom": 0, "magnetic_order": "none"}, "notes_on_the_results": {"notes": ["Every transition is moved up by 0.76 eV, which without the coupling would make the least direct gap 5.36 eV, as in HSE06. The coupling narrows r²SCAN's least direct gap by 0.15 eV, to 4.45 eV, which the shift makes 5.21 eV. It narrows r²SCAN's band gap by 0.14 eV, and the same change turns the 5.32 eV in HSE06 into 5.18 eV.", "Some polarisation reaches 1 per μm at 5.34 eV, and at 5.78 eV all of them do, a spread of 0.43 eV. By axis, it is first reached at 5.34 eV across c and 5.78 eV along c.", "Up to 12 eV, the mean ε₂, smoothed by 0.1 eV, has a peak of 6.8 at 6.4 eV.", "Without the coupling, by the same functional and shift, absorption would reach 1 per μm at 5.48 eV, which is 0.16 eV above its band gap of 5.32 eV; the spread between polarisations would be 0.62 eV; the index at 589 nm would be 1.82; the Abbe number would be 30.0; a film's efficiency would be 0.0%.", "HSE06's own gap with the coupling is 5.04 eV, where this spectrum takes 5.18."]}, "run_times": {"this_property": ["r²SCAN single point, 2 runs (12 atoms): 14 s (96 k-points) and 18 s (36 k-points) on 4 vCPUs (Intel Xeon).", "r²SCAN single point with band energies, 3 runs (12 atoms, 36 k-points): from 13 s (bands at 7 k-points) to 25 s (bands at 44 k-points) on 4 vCPUs (Intel Xeon), summing to 53 s.", "HSE06 single point with band energies (12 atoms, 3×3×3 k-mesh, bands at 5 k-points): 15 s on 16 vCPUs (Intel Xeon).", "r²SCAN+SOC single point with band energies (12 atoms, 36 k-points, with a search for the band edges over many further k-points): 8 s on 16 vCPUs (Intel Xeon).", "r²SCAN+SOC single point with independent-particle optics (12 atoms, 64 k-points, 4,096-point k-mesh for the optics, 224 bands): 20 min on 16 vCPUs (Intel Xeon).", "r²SCAN single point with independent-particle optics (12 atoms, 64 k-points, 4,096-point k-mesh for the optics, 112 bands): 2.0 min on 16 vCPUs (Intel Xeon).", "r²SCAN single point with independent-particle optics (12 atoms, 54 k-points, 112 bands, k·p interpolation between the k-points): 52 s on 4 vCPUs (Intel Xeon).", "Together these used 6.1 vCPU-hours."]}}